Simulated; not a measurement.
{"reaction": "Bi(NHtBu)3 → Bi(NH2)(NHtBu)2 + Me2C=CH2", "what": "Loss of an alkene from NHtBu in tris(tert-butylamido)bismuth, in the gas", "ligands": {"NHtBu": "tert-butylamido", "NH2": "amido"}, "about": "Each species is calculated as one uncharged molecule in vacuum, in its lowest form found, whatever its form in a real solid, liquid or vapour. Molecules are chosen to fill series, and some have never been made.", "series": ["Loss of an alkene from NHtBu in M(NHtBu)3, in the gas", "Loss of an alkene from X in BiX3, in the gas"], "method": {"program": "The DFT code, in Gaussian basis sets, with all electrons and scalar relativity (X2C).", "structures": "Shapes, conformers and spins were searched with the learned potential OrbMol-v2. The lowest few of each spin were then relaxed in PBE0-D3(BJ), which also gave the harmonic vibrations. That used x2c-TZVPPall on C and H, and the energies' basis on other atoms.", "energies": "Single points on those structures, each with a search for lower electronic states, in x2c-TZVPPall (quadruple zeta from K on) with added diffuse functions, and with no counterpoise correction. Open shells are unrestricted, and so is a singlet where that lowers it. Each species has the spin that is lowest in ωB97M-V, which is the main method. ωB97M(2) is a double hybrid.", "thermal_terms": "An ideal gas at 1 bar, of rigid rotors with PBE0-D3(BJ)'s unscaled harmonic vibrations. The entropy of modes under about 100 cm⁻¹ is damped by Grimme's formula. Only one conformer counts, so entropies and free energies of floppy molecules are rough. All the methods share these terms, and the spin–orbit shift.", "charges_and_bond_orders": "Intrinsic charges and spin populations come from the DFT code's own form of intrinsic atomic orbitals, and bond orders are Wiberg–Mayer indices in similar orbitals.", "spin_orbit_coupling": "Its shift is that of self-consistent two-component PBE0, in a triple-zeta basis with spin–orbit core potentials on heavy atoms. A light degenerate radical has its first-order lowering instead, and a free F, Cl or Br atom has its hydride's shift plus that lowering (an atom's from the DFT code's built-in PBE atom)."}, "check_against_measurements": "This kind of step is unchecked, as the check had no such case. On 16 measured enthalpies of reductive elimination (of H2, CH4, SiH4 or a halogen, mostly from groups 13 and 14), ωB97M-V is off by a mean of 11 kJ/mol (3.7%), and passes the marks that were set beforehand.", "check_of_the_search": "Of 139 random reactions that were searched again, with 2.5 times the effort and other random starts, 0 of 263 species and 2 of 32 saddles came out over 4 kJ/mol lower. The largest fall in a barrier was 41 kJ/mol (13%). The reaction enthalpies moved by a mean of 0.1 kJ/mol (0.04%). That leaves out 1 whose repeat hadn't ended.", "products_less_reactants": {"enthalpy_at_298_K_kJ_per_mol": {"ωB97M-V": 67.0, "PBE0-D3(BJ)": 73.3, "r²SCAN-D4": 65.5, "ωB97M(2)": 71.8}, "agreement": "The 4 values agree on its sign. They span 8 kJ/mol, or 11% of ωB97M-V's.", "its_parts_kJ_per_mol": {"ωB97M-V electronic energy": 75.6, "spin–orbit shift": 0.6, "PBE0-D3(BJ) zero-point energy": -11.3, "heating to 298 K": 2.1}, "PBE0-D3(BJ)_entropy_at_298_K_J_per_mol_K": 199, "ωB97M-V_Gibbs_energy_at_1_bar_kJ_per_mol": {"298 K": 8, "500 K": -35, "700 K": -78}, "D3(BJ)_dispersion's_part_of_PBE0's_value_kJ_per_mol": 20.6}, "barrier": {"path": "One step, in the reactant's spin, in which a hydrogen moves from the alkyl group's second carbon to the ligand's donor atom, whose bond to that group breaks. No other mechanism was searched, and one may be faster.", "search": "It's the lowest found in 48 tries with the learned potential OrbMol-v2, refined in PBE0-D3(BJ). Only the potential's own saddle, which lies close by, was followed downhill to both sides.", "check_against_measurements": "This kind of step is unchecked, as the check had no such case. A check on 9 measured activation energies (of β-hydride elimination from alkyls of B, Al and Ga, and of the decay of SiH4, Si2H6 and GeH4) missed its marks, as only 5 gave a saddle in PBE0. With ωB97M-V added for such saddles, 9 of the same cases give one, and ωB97M-V is off by a mean of 10 kJ/mol (6.3%), and most on Si2H6, whose saddle lies under its products. Its changes between like molecules are 83% off, and too few are clear for a verdict.", "from_the_separate_reactants_to_the_saddle_without_tunnelling": {"enthalpy_at_298_K_kJ_per_mol": {"ωB97M-V": 270.3, "PBE0-D3(BJ)": 251.1, "r²SCAN-D4": 241.5, "ωB97M(2)": 271.1}, "agreement": "The 4 values agree on its sign. They span 30 kJ/mol, or 11% of ωB97M-V's.", "its_parts_kJ_per_mol": {"ωB97M-V electronic energy": 287.3, "spin–orbit shift": -1.7, "PBE0-D3(BJ) zero-point energy": -15.6, "heating to 298 K": 0.3}, "PBE0-D3(BJ)_entropy_at_298_K_J_per_mol_K": 9, "ωB97M-V_Gibbs_energy_at_1_bar_kJ_per_mol": {"298 K": 268, "500 K": 266, "700 K": 264}, "D3(BJ)_dispersion's_part_of_PBE0's_value_kJ_per_mol": -1.5}, "saddle_in_PBE0-D3(BJ)": {"imaginary_wavenumber_cm⁻¹": 936, "breaking": [{"bond": "C–H", "length_Å": 1.732, "order": 0.26}, {"bond": "N–C", "length_Å": 1.551, "order": 0.86}], "forming": [{"bond": "N–H", "length_Å": 1.13, "order": 0.61}], "moving_hydrogen's_intrinsic_charge_e": 0.28, "centre's_intrinsic_charge_e": 1.02, "atoms_Å": "Bi 0.000 0.000 0.000; C 1.584 -1.640 -3.045; C 2.242 -0.558 -2.186; C 2.986 -1.210 -1.030; C 3.230 0.234 -3.041; N 1.270 0.389 -1.650; H 2.327 -2.317 -3.475; H 0.890 -2.234 -2.447; H 1.026 -1.187 -3.868; H 2.317 -1.828 -0.422; H 3.438 -0.452 -0.387; H 3.777 -1.865 -1.401; H 3.989 -0.421 -3.474; H 2.709 0.735 -3.861; H 3.723 0.997 -2.437; H 0.762 0.858 -2.390; C -2.508 -2.108 1.059; C -2.034 -2.401 -0.360; C -0.970 -3.501 -0.326; C -3.218 -2.875 -1.198; N -1.543 -1.157 -0.951; H -3.255 -1.313 1.053; H -1.678 -1.797 1.702; H -2.948 -2.997 1.512; H -1.357 -4.424 0.114; H -0.106 -3.185 0.268; H -0.620 -3.729 -1.335; H -3.643 -3.796 -0.793; H -2.905 -3.073 -2.226; H -3.995 -2.109 -1.221; H -1.319 -1.291 -1.931; C 0.478 3.470 0.308; C -0.988 3.256 -0.021; C -1.856 3.310 1.225; C -1.434 4.059 -1.199; N -1.110 1.855 -0.675; H 0.839 2.779 1.077; H 1.093 3.341 -0.585; H 0.621 4.485 0.679; H -1.766 4.293 1.689; H -1.575 2.561 1.974; H -2.908 3.162 0.967; H -1.129 2.416 -1.655; H -0.768 4.862 -1.505; H -2.480 4.361 -1.179; H -2.088 1.568 -0.596"}}, "rates": {"method": "Transition-state theory for this one path, with no tunnelling or recrossing. It's capped where the step or its reverse would outrun the collisions of hard spheres 5 Å across. It's the forward rate alone, in the high-pressure limit, so a small molecule at a reactor's pressure can be far slower, and a surface far faster. The rates aren't checked against measurements, and an error of 10 kJ/mol changes one 8-fold at 300 °C. The methods share their entropies, whose error can be tenfold too, and isn't in the spread.", "200 °C": {"log10_of_the_rate_per_s": {"ωB97M-V": -16.4, "PBE0-D3(BJ)": -14.3, "r²SCAN-D4": -13.2, "ωB97M(2)": -16.5}, "spread_across_methods_in_powers_of_ten": 3.3, "in_ωB97M-V": {"set_by": "the saddle", "ΔH_kJ_per_mol": 271, "log10_of_the_prefactor_of_exp(−ΔH/RT)_per_s": 13.5}}, "300 °C": {"log10_of_the_rate_per_s": {"ωB97M-V": -11.1, "PBE0-D3(BJ)": -9.4, "r²SCAN-D4": -8.5, "ωB97M(2)": -11.2}, "spread_across_methods_in_powers_of_ten": 2.7, "in_ωB97M-V": {"set_by": "the saddle", "ΔH_kJ_per_mol": 271, "log10_of_the_prefactor_of_exp(−ΔH/RT)_per_s": 13.6}}, "400 °C": {"log10_of_the_rate_per_s": {"ωB97M-V": -7.4, "PBE0-D3(BJ)": -5.9, "r²SCAN-D4": -5.1, "ωB97M(2)": -7.4}, "spread_across_methods_in_powers_of_ten": 2.3, "in_ωB97M-V": {"set_by": "the saddle", "ΔH_kJ_per_mol": 271, "log10_of_the_prefactor_of_exp(−ΔH/RT)_per_s": 13.6}}}, "species": [{"species": "Bi(NHtBu)3", "name": "tris(tert-butylamido)bismuth", "formula": "C12H30BiN3", "spin": "singlet", "starts_relaxed": {"by the learned potential": 48, "by DFT, until clearly higher": 3}, "in_PBE0-D3(BJ)": {"bonds_to_the_centre": [{"ligand": "NHtBu", "count": 3, "distances_Å": {"Bi–N": 2.138}, "bond_order": 0.84, "relaxed_force_constant_N_per_m": 209, "ligand's_intrinsic_charge_e": -0.35}], "angles_degrees": {"N–Bi–N": [89]}, "centre's_charge_e": {"intrinsic": 1.06, "Bader": 1.42}, "dipole_moment_D": 1.76, "highest_filled_level_eV": -5.68, "orbital_gap_eV": 5.38, "zero_point_energy_kJ_per_mol": 1083.2, "entropy_at_298_K_J_per_mol_K": 655, "strongest_harmonic_infrared_bands_[cm⁻¹,km/mol]": [[1248, 347], [3031, 147], [3103, 233], [3116, 197], [3134, 148]], "atoms_Å": "Bi 0.000 0.000 0.000; C 1.825 -2.715 -1.477; C 0.326 -2.587 -1.765; C -0.464 -3.359 -0.716; C 0.031 -3.169 -3.146; N -0.134 -1.202 -1.763; H 2.159 -3.754 -1.520; H 2.402 -2.141 -2.206; H 2.063 -2.329 -0.481; H -1.535 -3.264 -0.902; H -0.259 -2.984 0.292; H -0.199 -4.418 -0.726; H -1.035 -3.096 -3.364; H 0.333 -4.218 -3.204; H 0.575 -2.618 -3.917; H 0.338 -0.661 -2.482; C 2.982 1.573 -0.810; C 1.751 2.471 -0.860; C 1.935 3.515 -1.960; C 1.580 3.184 0.484; N 0.597 1.653 -1.217; H 2.896 0.825 -0.015; H 3.883 2.155 -0.610; H 3.106 1.048 -1.758; H 1.055 4.159 -2.026; H 2.803 4.148 -1.761; H 2.070 3.025 -2.925; H 0.684 3.809 0.471; H 2.436 3.822 0.717; H 1.472 2.459 1.296; H -0.239 2.224 -1.306; C -3.157 -0.661 1.574; C -2.955 0.674 0.853; C -2.402 1.705 1.829; C -4.300 1.161 0.317; N -2.041 0.573 -0.279; H -3.874 -0.575 2.395; H -3.527 -1.418 0.878; H -2.214 -1.022 1.993; H -2.240 2.658 1.322; H -3.088 1.863 2.663; H -1.447 1.378 2.253; H -5.027 1.281 1.125; H -4.708 0.444 -0.400; H -4.178 2.118 -0.192; H -2.397 -0.073 -0.978"}}, {"species": "Bi(NH2)(NHtBu)2", "name": "amidobis(tert-butylamido)bismuth", "formula": "C8H22BiN3", "spin": "singlet", "starts_relaxed": {"by the learned potential": 40, "by DFT, until clearly higher": 2}, "in_PBE0-D3(BJ)": {"bonds_to_the_centre": [{"ligand": "NH2", "count": 1, "distances_Å": {"Bi–N": 2.135}, "bond_order": 0.87, "relaxed_force_constant_N_per_m": 216, "ligand's_intrinsic_charge_e": -0.37}, {"ligand": "NHtBu", "count": 2, "distances_Å": {"Bi–N": 2.136}, "bond_order": 0.84, "relaxed_force_constant_N_per_m": 210, "ligand's_intrinsic_charge_e": -0.36}], "angles_degrees": {"N–Bi–N": [88, 89, 93]}, "centre's_charge_e": {"intrinsic": 1.08, "Bader": 1.43}, "dipole_moment_D": 2.11, "highest_filled_level_eV": -5.84, "orbital_gap_eV": 5.38, "zero_point_energy_kJ_per_mol": 788.6, "entropy_at_298_K_J_per_mol_K": 564, "strongest_harmonic_infrared_bands_[cm⁻¹,km/mol]": [[1249, 173], [3031, 103], [3104, 141], [3116, 132], [3135, 97]], "atoms_Å": "Bi 0.000 0.000 0.000; N -0.622 2.019 -0.310; H -0.542 2.283 -1.285; H 0.030 2.603 0.208; C 3.753 0.728 2.317; C 2.905 0.045 1.247; C 2.958 -1.471 1.457; C 3.461 0.388 -0.130; N 1.553 0.582 1.347; H 4.789 0.384 2.279; H 3.735 1.810 2.177; H 3.361 0.508 3.313; H 2.380 -1.989 0.687; H 2.537 -1.737 2.430; H 3.983 -1.850 1.415; H 3.416 1.465 -0.298; H 4.497 0.060 -0.226; H 2.889 -0.106 -0.922; H 1.165 0.433 2.274; C -2.923 -1.879 0.964; C -1.987 -1.335 2.047; C -2.794 -1.066 3.315; C -0.905 -2.364 2.350; N -1.341 -0.084 1.662; H -3.689 -1.141 0.716; H -3.425 -2.795 1.286; H -2.367 -2.108 0.050; H -2.142 -0.689 4.103; H -3.287 -1.975 3.669; H -3.566 -0.316 3.125; H -0.315 -2.598 1.458; H -0.225 -1.987 3.116; H -1.343 -3.300 2.701; H -2.031 0.642 1.491"}}, {"species": "Me2C=CH2", "name": "isobutene", "formula": "C4H8", "smiles": "C=C(C)C", "spin": "singlet"}], "run_times": ["search over shapes, conformers and spins, with the learned potential OrbMol-v2, 3 runs (12 to 46 atoms): 18 to 628 s each on 4 vCPUs (AMD EPYC, Intel Xeon).", "PBE0-D3(BJ) relaxations and vibrations, in the DFT code, 2 runs (34 to 46 atoms): 538 to 1,350 s each on 16 vCPUs (AMD EPYC).", "single points in four functionals, with PBE0's charges and bond orders, in the DFT code, 3 runs (34 to 46 atoms): 219 to 550 s each on 16 vCPUs (AMD EPYC).", "PBE0-D3(BJ) relaxations and vibrations, in the DFT code (12 atoms): 16 s on 4 vCPUs (AMD EPYC).", "single points in four functionals, with PBE0's charges and bond orders, in the DFT code (12 atoms): 53 s on 4 vCPUs (AMD EPYC).", "PBE0 single points without and with spin–orbit coupling, in the DFT code, 3 runs (34 to 46 atoms): 30 to 51 s each on 16 vCPUs (AMD EPYC).", "PBE0 single points without and with spin–orbit coupling, in the DFT code (12 atoms): 4 s on 4 vCPUs (AMD EPYC).", "search for the saddle point, with the learned potential OrbMol-v2 (46 atoms): 2,939 s on 4 vCPUs (AMD EPYC).", "PBE0-D3(BJ) saddle search and vibrations, in the DFT code (46 atoms): 1,022 s on 16 vCPUs (AMD EPYC)."]}